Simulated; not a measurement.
{"formula": "C9H12N2O", "space_group": "P2_1", "property": "band gap", "method": {"name": "HSE06, without phonons or spin–orbit coupling, but for the values that name the coupling", "program": "dft", "known_error": ""}, "notes": ["HSE06's band edges were sought on its k-mesh, at points where the ground state's bands lie at or near their edges, and where its own levels pointed to a narrower gap. So a place that symmetry doesn't fix is usually taken from those bands, and is only rough.", "Coordinates of k are in the reciprocal axes of the conventional cell."], "values": {"band_gap_eV": 3.8, "gap_type": "direct", "valence_top_at": "near k = (0.07, 0.4, −0.51)", "conduction_bottom_at": "near k = (0.07, 0.4, −0.51)", "least_direct_gap_eV": 3.8, "band_gap_with_spin_orbit_eV": 3.8}, "structure": {"cell": {"a": 9.571, "b": 4.938, "c": 9.612, "beta": 119.17}, "sites": [["C", "2a", 0.0351, 0.0094, 0.2536], ["C", "2a", 0.096, 1, 0.4169], ["C", "2a", 0.0995, 0.8391, 0.1836], ["C", "2a", 0.2187, 0.82, 0.5117], ["C", "2a", 0.2235, 0.6613, 0.2735], ["C", "2a", 0.2734, 0.7974, 0.6849], ["C", "2a", 0.2833, 0.6475, 0.4398], ["C", "2a", 0.2965, 0.4862, 0.1988], ["C", "2a", 0.3084, 0.0268, 0.926], ["H", "2a", 0.0622, 0.6461, 0.8179], ["H", "2a", 0.0448, 0.128, 0.4721], ["H", "2a", 0.0525, 0.8452, 0.0553], ["H", "2a", 0.2438, 0.205, 0.7049], ["H", "2a", 0.2381, 0.5172, 0.0705], ["H", "2a", 0.2024, 1.055, 0.9396], ["H", "2a", 0.2872, 0.2708, 0.2204], ["H", "2a", 0.3905, 0.1938, 0.9852], ["H", "2a", 0.4244, 0.529, 0.2475], ["H", "2a", 0.3665, 0.837, 0.9813], ["H", "2a", 0.4292, 0.3202, 0.4755], ["H", "2a", 0.4262, 0.4422, 0.6397], ["O", "2a", 0.3222, 0.5782, 0.7573], ["N", "2a", 0.2648, 0.0217, 0.7592], ["N", "2a", 0.4119, 0.4821, 0.5302]], "relaxed_in": "r²SCAN+rVV10", "starting_structure": "a measured one from the Crystallography Open Database"}, "ground_state": {"method": "r²SCAN+rVV10", "program": "dft", "energy_above_hull_meV_per_atom": 115, "band_gap_eV": 3.06, "magnetic_order": "none"}, "notes_on_the_results": {"notes": ["The valence bands are as high at a point near k = (0.07, 0.36, −0.35), to within 0.01 eV.", "Spin–orbit coupling doesn't change the gap in r²SCAN on this structure, and so is taken not to change HSE06's.", "The remaining notes are on the crystal's structure and ground state.", "Its volume ends 7% smaller than in the measured structure from which it began. The calculation leaves out thermal and zero-point expansion."]}, "run_times": {"this_property": ["HSE06 single point with band energies (48 atoms, 16 k-points, bands at 9 k-points): 40 s on 16 vCPUs (AMD EPYC).", "r²SCAN single point (48 atoms, 24 k-points): 15 s on 4 vCPUs (AMD EPYC).", "r²SCAN single point (48 atoms, 112 k-points): 21 s on 16 vCPUs (AMD EPYC).", "r²SCAN single point with band energies, 3 runs (48 atoms, 24 k-points): from 12 s (bands at 33 k-points) to 19 s (bands at 70 k-points) on 16 vCPUs, summing to 45 s.", "r²SCAN+SOC single point with band energies (48 atoms, 24 k-points, with a search for the band edges over many further k-points): 97 s on 16 vCPUs (AMD EPYC).", "Together these used 55 vCPU-minutes.", "Of these, the runs added for a study of the band edges with spin–orbit coupling (methods run: r²SCAN, r²SCAN+SOC) used 44 vCPU-minutes.", "A calculation may also rest on runs that weren't added for it."]}}